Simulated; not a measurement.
{"formula": "CaPd6Sb4", "space_group": "P-6m2", "property": "optical response and colour of a metal", "method": {"name": "r²SCAN", "program": "dft", "known_error": "In our tests on 21 metals, its reflectance near 633 nm missed the measured one by 4 percentage points in the median, but by 19 to 28 in copper, TiN and AuAl₂, and in an earlier test by 38 in VN."}, "notes": ["The spectrum is that of independent particles, without local fields or spin–orbit coupling. The free electrons' damping isn't calculated, but taken as 0.1 eV. The transitions between bands are smeared by 0.1 eV, and their lifetimes, which would smooth peaks and dips, are left out.", "A reflectance is a flat surface's at normal incidence, and the colour is that of its mirror reflection in daylight. They and ε are means over polarisations. The film is free-standing and has that mean ε, and the sunlight is AM1.5G. The sphere is far smaller than the wavelength, and a value for a range is a mean over photon energy. The dip is the lowest clear local minimum from 390 to 750 nm, and its place is only rough.", "The lowest plasmon is taken as the first energy at which ε₁ rises through zero with an ε₂ under 2, or under 5 if that zero is sharp. The strongest peak of energy loss can lie far higher. Over 8 eV ε₁ often grazes zero, so the plasmon can be many eV wide, and another zero could have counted. Its energy hasn't been tested against measurement."], "structure": {"cell": {"a": 7.715, "c": 4.175}, "sites": [["Ca", "1a", 0, 0, 0], ["Pd", "3j", 0.5396, 0.4604, 0], ["Pd", "3k", 0.2032, 0.7968, 0.5], ["Sb", "1c", "1/3", "2/3", 0], ["Sb", "3k", 0.8131, 0.1869, 0.5]], "relaxed_in": "r²SCAN", "starting_structure": "a calculated one from the Alexandria database"}, "values": {"unscreened_plasma_energy_of_free_electrons_eV": 3.97, "least_unscreened_plasma_energy_over_polarisations_eV": 3.69, "polarisation_of_plasmon_and_onset": "along c", "lowest_plasmon_eV": 15.09, "interband_onset_eV": null, "reflectance_percent": {"450 nm": 35, "550 nm": 50, "633 nm": 56, "650 nm": 58}, "permittivity_at_633_nm": {"ε1": -5.5, "ε2": 12}, "dip_in_reflectance": {"wavelength_nm": 450, "reflectance_percent": 35}, "interband_ε2": {"0.5 eV": 87, "0.75 eV": 64, "1 eV": 34, "1.25 eV": 27, "1.5 eV": 18, "2 eV": 12, "3 eV": 10, "5 eV": 7.3}, "plasmonic_quality_−ε1/ε2_at_633_nm": 0.44, "colour_CIELAB": {"L*": 76, "a*": 2, "b*": 14, "C*": 14}, "sunlight_absorbed_by_an_opaque_piece_percent": 40, "daylight_through_a_10_nm_film_percent": 39, "width_of_hyperbolic_range_eV": 0.0, "absorption_of_a_small_sphere_in_water_um2_per_um3": {"400 to 700 nm": 23, "700 to 1350 nm": 5.9}, "mean_interband_ε2_from_800_to_2500_nm": 43}, "ground_state": {"method": "r²SCAN", "program": "dft", "energy_above_hull_meV_per_atom": 36, "magnetic_order": "none"}, "notes_on_the_results": {"notes": ["The free electrons' plasma energy is 3.97 eV (3.7 across c and 4.5 along c). The plasmon is given for light polarised along c, where the crystal conducts best. That polarisation's ε₁ first rises through zero at 2.34 eV, but with an ε₂ of 7.4 that is too damped to count as a plasmon. The lowest zero that is sharp, or has little loss, is the plasmon at 15.09 eV.", "Up to 8 eV, the mean ε₂ of the transitions between bands has a local peak of 11 at 3.1 eV. For light polarised along c, the ε₂ of the transitions between bands is already over 1 at 0.3 eV, the lowest energy that is looked at, so no onset is given. A clear window, in which it stays under 1 just above the plasmon, is looked for only where the plasmon lies under 5 eV.", "At 633 nm, by axis, ε is −6.9 + 15i across c and −2.8 + 8.4i along c. Depending on the polarisation, it reflects 60% across c and 48% along c, a contrast of 12 points.", "Between 0.5 and 5 eV, a small sphere of it in water absorbs with its most prominent peak at 2.64 eV, where its cross-section for each volume is 29 μm² per μm³ and ε is −1.0 + 8.4i for the polarisation that absorbs most. By 5 eV that cross-section has risen further, to 62. The sphere's plasmon needs ε₁ near −3.5 and a small ε₂.", "From 3.97 eV to 4.53 eV, ε₁ is negative for one polarisation and positive for another, and that is the widest of several such stretches. But to count as hyperbolic it has to be larger in size than ε₂ in both, and no such range is 0.05 eV wide. Within that stretch it comes nearest at 4.13 eV, where ε is −1.3 + 9.0i across c and 1.6 + 11i along c."]}, "run_times": {"this_property": ["r²SCAN single point with independent-particle optics (11 atoms, 396 k-points, 189 bands, k·p interpolation between the k-points): 2.7 min on 4 vCPUs (AMD EPYC)."]}}